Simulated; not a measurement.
{"film": "NiSi2", "face": "NiSi₂(111)", "precursor": "Ni(CO)4", "co_reactants": ["SiH4"], "about": "A calculated cycle of thermal atomic layer deposition (ALD), in growth on one face of the film itself, so it says nothing of nucleation on another material. Its values are calculated, and use a measurement only where they say so. The precursor and the process may never have been tried, and volatility wasn't calculated. * marks an adsorbed species, (g) a gas and (s) a solid. Formulas show which atoms are joined, and no multiple bonds.", "caveat": "In rev-vdW-DF2's tests of this slab with Cl, CO and an adatom, a finer k-mesh than the energies' moved an energy of adsorption by up to 0.02 eV (2.5%), a wider cell (where the site was the same) by 0.009 eV (1.1%), and more held layers by 0.01 eV (1.2%), where the percentages are of those energies' mean size.", "series": ["Thermal ALD on NiSi₂(111) with SiH4, in which the metal's precursor changes", "Thermal ALD on NiSi₂(111) from Ni(CO)4, in which the co-reactant changes", "Thermal ALD from Ni(CO)4 and SiH4, in which the film or its face changes"], "conditions": "Ni(CO)4 at 10 Pa for 2 s, then SiH4 at 100 Pa for 10 s, each followed by 5 s in vacuum.", "method": {"slab": "The slab was cut from the crystal at rev-vdW-DF2's lattice (a = 5.437 Å), and is 10.9 Å thick, with its lowest 50% of atoms held and Si outermost. In rev-vdW-DF2 it had the lowest surface energy of 18 endings of 9 low-index faces that aren't polar, each in its smallest cell, at chemical potentials midway between those of the film's equilibria with its two neighbouring solids.", "dft": "Plane-wave PAW DFT in our DFT code. Each adsorbed fragment and each step was calculated alone on a slab about 11 to 14 Å wide. Learned potentials proposed poses and paths, and rev-vdW-DF2 gave the structures and the adsorbates' harmonic vibrations. r²SCAN+rVV10, optB88-vdW and RPBE are single points on those. optB88-vdW is close kin to rev-vdW-DF2, so their agreement shows little. RPBE has no dispersion, and can leave a molecule unbound on those structures, which acts as a false barrier to its landing, so its kinetics means little for bulky precursors.", "network": "The steps were listed by rule: the loss of each ligand, the scissions of small fragments, chosen transfers of H and of ligands, and the ways to volatile products. A step outside that list may be faster. A metal complex or silane that any of our cycles doses is taken only in the pose in which it lands, even where a step makes it on the face. Some have a form that is lower by 0.2 to about 2 eV, so such a step can be far too slow. No step here joins C* to C2*, which can matter. ", "rates": "Harmonic transition-state theory, on the adsorbates' own modes less a saddle's lowest, with those under 50 cm⁻¹ raised to that, and ideal gases with their full entropy. There's no tunnelling, and equivalent paths count once. Diffusion and a molecule's landing in its adsorbed state are assumed to have no barrier. An atom joins or leaves a solid, with no barrier, as a bare adatom. On a flat face a lone one usually lies well above the solid, so the last ligand may leave more easily at a real step or island. A metal atom can also do so with one of the face's O, as at a kink, and in a further run with one halogen. Either can give etching, which may or may not be real. Where DFT's layers of a compound film's own elements, or of Al or Zn, gather into islands, atoms also pass straight between those and the solids, which can speed etching as well as growth, though a step's values are a lone adatom's. Other atoms first have to leave theirs.", "simulation": "Our own mean-field rate equations, with 15 sites a nm² and nothing fitted to measurements, ran from the clean face for up to 100 cycles. Residues can go on building up for thousands, so even a growth that isn't marked as still changing may later fall, or stop. By-products never return, one with a metal, Si or B but no C or H leaves no faster than its vapour pressure in that functional allows (where it isn't also a reactant, and the calculated solids and 100 Pa of O2 can make it up; RPBE's is often many powers of ten above the others', and can give false etching), and the face keeps its structure. In a cycle, residues stay on top and block the face, and a solid that their chemical potentials favour is only noted. The precursor was also run by itself, on the steps that all its cycles on this face share, and once more with its metal's carbides, nitrides, oxides and phosphides free to grow and one atomic layer of the film within reach. Any carbon of its own can also become graphite, with no barrier, in a third such run, and in no other. In those three its own O, and its N except on a nitride, are crowded as its other fragments are. No other solid has a surface of its own, so the model can miss the growth of an oxide that ends a real window. The cycles ended sooner only where they repeated exactly, or were very slow to integrate. Any others are marked as still changing if their deposit varied by over 5% plus 0.005 atoms a nm² in the last 30, unless they swing. A swing's mean can depend on the time steps. The metal and each calculated compound of the film's two elements can grow, with no barrier to nucleation or to mixing, though a bare metal atom reaches a compound only through its pure solid, and one atomic layer of the earlier film can react in each cycle, or in the whole of a reactant's run by itself. Many windows rest on that depth. Si or B that nothing takes up stays adsorbed, so its dose limits itself by assumption. Bare foreign adatoms that are under 1e-20 a site name no solid, unless the face also holds islands of them, or bare carbon chains.", "crowding": "A fragment's binding weakens as in DFT's layers of it, or of one with the same two or more atoms other than H, and steeply beyond the densest, which a small cell can make too sharp for a large ligand. Any other, and NH3, is raised by the layer's spreading pressure times its van der Waals footprint, and if it's volatile by at most its binding. Any attraction in DFT's layers is left out, unless single atoms gather into islands. A gas with a calculated vapour pressure counts as volatile above 1e-4 Pa, a sharp switch that can itself start or stop the growth. Only this cycle's own layers lend their curves, so another cycle on this face may crowd the same fragment differently. A molecule that may lie on top of the layer takes almost no room, so one that evaporates slowly can pile up past a layer. A metal complex's saddle is raised as its reactants are, and any other by the mean of its two sides. There are no hydrogen bonds between unlike species, so NH3 and H2O are hindered too much. In 5678 of our rev-vdW-DF2 calculations of a fragment or a saddle in a layer of another, made after this rule was chosen, the mean rise was 0.52 eV, and 0.80 eV by this rule, whose mean error was 0.50 eV (77% of the rises' mean size). 40% of those layers were of O, CO, Cl or F, and 75% on pure metals. A full layer can jam, since a step's products need their whole size in it, which can give a false lack of growth. Growth can be very sensitive to those sizes: making one residue 7% smaller cut one cycle's a hundredfold, and giving fragments that differ only in H their own sizes, in place of one, moved some onsets by over 200 K, in several functionals alike. The model also assumes that H crowds only H, that bare metal atoms crowd only each other, that a co-reactant's own O, N, halogen, Si, B, Al or Zn species crowd only each other (but for O beside a halide or oxide precursor), and that all the rest crowd each other. In DFT's layers those groups do crowd each other. The assumption stands in for a real layer's defects and for reactions on top of it, so the groups' amounts can add up to more than a real face holds. One further run has a single group."}, "checks_against_measurements": ["This model missed our pass mark against published processes (70% of each outcome right, and temperatures within 50 K, better than guessing their median and 75% in order). So did an earlier version, whose cases guided its changes. It ran at its own doses, on flat faces, and is fitted to no case, but wasn't built blind to any. Growth counted, self-limited or not, at any temperature that the paper tried, unless one foreign solid stayed favoured. The figures are rev-vdW-DF2's. Its new cases are too few for a pass. Of 6 processes that grew the metal, it grew it in 3, but all of those are just old cases with one more dose. In 6 that grew an oxide or a nitride, it grew no metal, but nothing else either. For 7 precursors, its temperatures of decomposition were a mean 219 K from the published ones (42% of the absolute temperature; +162 K with its sign), or 120 K (23%; +40 K) if their carbon can become graphite, against 85 K for guessing their median. Many of the published ones are only upper bounds, and one is disputed. On the old cases, which are no test of the changes, it grew the metal in 19 of the 24 that did (RPBE in 4, and rev-vdW-DF2 in 2 if every adsorbate crowds every other), and wrongly in 3 of the 11 that didn't. It was off by 78 K (16%; +58 K) in 18 lowest reported temperatures of growth, against 47 K for guessing, and by 267 K (50%; +255 K) in 8 of decomposition, or 126 K (24%; +37 K) with graphite, against 86 K. Temperatures outside 50 to 650 °C count as those ends, and without graphite 9 of the 15 precursors didn't decompose below 650 °C. Most of the processes that grew the metal burn the ligands of Ru, Rh or Ir, and none confirms the model's growth from a chloride, or of a silicide or an aluminide.", "Against the tabulated enthalpies of 26 whole reactions of 12 precursors (halides, carbonyls and RuO₄), for each molecule of precursor, the mean absolute error was 1.57 eV (47% of the mean size) in rev-vdW-DF2, 1.59 (47%) in r²SCAN+rVV10, 1.94 (57%) in optB88-vdW and 1.76 (52%) in RPBE. Every one was too far uphill in every method, so the methods' spread doesn't show this error. VASP repeated three of them in all but RPBE, and was a further 0.05 to 0.36 eV uphill (2% to 13% of the error). In rev-vdW-DF2, 93 differences between them of over 0.3 eV (5.1 on average) were 15% off, and 95% had the right sign. So rev-vdW-DF2 missed our pass mark (0.5 eV and 15%). For 3 that burn two precursors' ligands, the mean absolute error was 5.53 eV (8.9% of the mean size) in rev-vdW-DF2, 4.46 (7.1%) in r²SCAN+rVV10, 5.67 (9.1%) in optB88-vdW and 4.88 (7.8%) in RPBE. So rev-vdW-DF2 missed our pass mark (the same).", "Against 15 barriers of small molecules on Ru, Rh, Ir and NiAl, derived from measurements (three are those of functionals that match molecular beams, one of them RPBE), the mean absolute error was 0.41 eV (46% of the mean size) in rev-vdW-DF2, 0.50 (55%) in r²SCAN+rVV10, 0.35 (39%) in optB88-vdW and 0.16 (18%) in RPBE. On average rev-vdW-DF2 put the 7 from the gas 0.56 eV (77%) too low, the 5 splittings on the surface 0.29 eV (31%) too low and the 3 recombinations 0.28 eV (22%) too high. In rev-vdW-DF2, 29 differences between them of over 0.2 eV (0.87 on average) were 58% off, and 86% had the right sign. So rev-vdW-DF2 missed our pass mark (0.2 eV and 25%, with differences under 50% off and 85% right in sign). RPBE met it. Trends between faces are barely tested. No measured case had a halogen, a precursor or a large ligand, or was on Mo or a silicide.", "Against 9 binding energies of H, O and small molecules on Ru, Rh and Ir, derived from measurements, the mean absolute error was 0.33 eV (29% of the mean size) in rev-vdW-DF2, 0.49 (43%) in r²SCAN+rVV10, 0.33 (29%) in optB88-vdW and 0.29 (25%) in RPBE. In rev-vdW-DF2, all of them were too strong. RPBE's error is mostly that of NH₃ and two alkanes, which it binds too weakly or not at all. In rev-vdW-DF2, 7 differences between them of over 0.2 eV (0.61 on average) were 25% off, and 100% had the right sign. So rev-vdW-DF2 missed our pass mark (0.2 eV and 25%, with differences under 50% off and 85% right in sign). Trends between faces are barely tested. No measured case had a halogen, a precursor or a large ligand, or was on Mo or a compound."], "this_network": {"fragments": 41, "steps": {"with a saddle": 57, "with no saddle on their lowest proposed path": 2, "dropped, since a fragment of theirs falls apart by itself": 1}, "layers": 14}, "how_steps_are_given": "Each functional's list is the reaction energy and the barrier (electronic, in eV), and log10 of the rate constant per second at 200, 300 and 400 °C. All are for the bare face, and count from reactants that lie apart, so crowding changes them. A rate is the constant times each reactant's coverage, and a landing's is for one site at its dose's pressure. The bonds and the prefactor are rev-vdW-DF2's, and the prefactor goes with the electronic barrier at 300 °C. The lists of fastest steps rank only scissions, chosen transfers and desorption, and not additions or most other reverse steps, which may be faster.", "cycle": {"simulation": "rev-vdW-DF2's at 250 °C", "outcome": "self-limited growth, off the film's composition", "its last cycle's balance for each Ni atom, to two figures, without traces but with side reactions, which an endless supply of gas can make huge": "Ni(CO)4(g) + 0.53 SiH4(g) → 0.026 Ni3Si2(s) + 0.44 Ni2Si(s) + 0.033 NiSi(s) + 4 CO(g) + 1.1 H2(g)", "route": "One closed route along that cycle's net flows, for one unit of Ni2Si. Others run beside it, so its net reaction needn't be the balance.", "net": {"reaction": "2 Ni(CO)4(g) + SiH4(g) → Ni2Si(s) + 8 CO(g) + 2 H2(g)", "electronic energy, and free energy at 200, 300 and 400 °C with each gas at 1 bar, in eV": {"rev-vdW-DF2": [3.87, -0.97, -1.89, -2.8], "r²SCAN+rVV10": [4.14, -0.7, -1.62, -2.53], "optB88-vdW": [3.92, -0.92, -1.84, -2.75], "RPBE": [3.75, -1.09, -2.01, -2.92]}, "agreement": "The functionals agree on the sign at 300 °C, where they differ by up to 0.39 eV, or 21% of its mean size.", "by_other_methods": {"about": "Enthalpy at 298 K, partly from measurement. The gases and the solid's free atoms are in each method, in Gaussians, with rev-vdW-DF2's vibrations. The atoms condense by their elements' measured enthalpies of sublimation (CRC Handbook, 2000), and a compound forms from its elements in rev-vdW-DF2. It has no spin–orbit coupling, whose lowering of a heavy atom would put deposition further downhill. No rate or simulation uses it. Against the tabulated enthalpies of 12 reductions of gaseous halides and oxides by H₂, the mean absolute error was 0.46 eV (20% of the mean size) in ωB97M-V, 0.55 (23%) in ωB97M(2) and 0.35 (15%) in CCSD(T). So ωB97M-V missed our pass mark (0.5 eV and 15%). On the 26 reactions by which the slabs' methods were checked, the mean absolute error was 0.72 eV (21% of the mean size) in ωB97M-V, 0.85 (25%) in ωB97M(2) and 0.32 (9.4%) in CCSD(T). On the 3 that burn ligands, the mean absolute error was 1.68 eV (2.7% of the mean size) in ωB97M-V, 1.68 (2.7%) in ωB97M(2) and 0.32 (2.1%) in CCSD(T) (on the 1 that gave a value). No scored case had Rh or Ir. The double hybrid ωB97M(2) can break down on Ni and Co complexes: it gives 4.0 eV for Ni(CO)4 → Ni + 4 CO, over twice CCSD(T)'s 1.9. No scored case had Co.", "enthalpy_at_25_°C_eV": {"CCSD(T)": 1.79, "ωB97M-V": -0.29, "ωB97M(2)": 6.21}}}, "doses": [{"dose": "Ni(CO)4", "sum": "1/2 Ni3Si2(s) + 2 Ni(CO)4(g) → Ni2Si(s) + 3/2 Ni* + 8 CO(g)", "steps": [{"step": "Ni(CO)4(g) → Ni(CO)4*", "times": "2", "rev-vdW-DF2": [-0.37, 0.0, 3.8, 3.6, 3.4], "r²SCAN+rVV10": [-0.43, 0.0, 3.8, 3.7, 3.7], "optB88-vdW": [-0.5, 0.0, 3.8, 3.7, 3.7], "RPBE": [0.2, 0.2, -2.0, -1.4, -0.9]}, {"step": "Ni(CO)4* → Ni(CO)3* + CO*", "times": "2", "rev-vdW-DF2": [-0.16, 0.44, 7.4, 8.1, 8.7], "r²SCAN+rVV10": [-0.22, 0.42, 7.6, 8.3, 8.8], "optB88-vdW": [-0.1, 0.51, 6.7, 7.5, 8.1], "RPBE": [0.28, 0.98, 1.6, 3.4, 4.6], "bonds_at_the_saddle": "Ni–C 2.29 Å", "log10_prefactor": 12.0}, {"step": "Ni(CO)3* → Ni(CO)2* + CO*", "times": "2", "rev-vdW-DF2": [0.33, 0.33, 9.5, 10.0, 10.3], "r²SCAN+rVV10": [0.37, 0.37, 8.7, 9.3, 9.8], "optB88-vdW": [0.31, 0.31, 9.7, 10.2, 10.5], "RPBE": [0.21, 0.24, 9.9, 10.3, 10.6], "bonds_at_the_saddle": "Ni–C 2.64 Å", "log10_prefactor": 12.9}, {"step": "Ni(CO)2* → Ni(CO)* + CO*", "times": "2", "rev-vdW-DF2": [0.45, 0.72, 4.9, 6.2, 7.1], "r²SCAN+rVV10": [0.37, 0.67, 5.4, 6.6, 7.4], "optB88-vdW": [0.51, 0.79, 4.1, 5.5, 6.5], "RPBE": [0.41, 0.74, 4.5, 5.9, 6.9], "bonds_at_the_saddle": "Ni–C 2.32 Å", "log10_prefactor": 12.5}, {"step": "Ni(CO)* → Ni* + CO*", "times": "2", "note": "Its lowest proposed path had no saddle. Any further barrier is the height of a pose on that path over the lowest one.", "rev-vdW-DF2": [1.27, 1.35, -1.1, 1.5, 3.3], "r²SCAN+rVV10": [1.35, 1.49, -2.6, 0.3, 2.3], "optB88-vdW": [1.24, 1.3, -0.6, 1.9, 3.6], "RPBE": [1.28, 1.38, -1.4, 1.2, 3.1], "log10_prefactor": 13.3}, {"step": "2 Ni3Si2(s) → 3 Ni2Si(s) + Si*", "times": "1/4", "reaction_energy_eV": {"rev-vdW-DF2": 0.36, "r²SCAN+rVV10": 0.49, "optB88-vdW": 0.22, "RPBE": 0.26}}, {"step": "CO* → CO(g)", "times": "8", "rev-vdW-DF2": [0.26, 0.26, 13.0, 13.1, 13.1], "r²SCAN+rVV10": [0.31, 0.31, 12.6, 13.0, 13.1], "optB88-vdW": [0.27, 0.27, 13.0, 13.1, 13.1], "RPBE": [-0.03, 0.0, 13.0, 13.1, 13.1], "log10_prefactor": 15.4}, {"step": "Ni* → Ni(s)", "times": "1/2", "reaction_energy_eV": {"rev-vdW-DF2": 0.28, "r²SCAN+rVV10": 0.28, "optB88-vdW": 0.23, "RPBE": 0.4}}, {"step": "1/2 Ni(s) + Si* → 1/2 NiSi2(s)", "reaction_energy_eV": {"rev-vdW-DF2": -0.59, "r²SCAN+rVV10": -0.73, "optB88-vdW": -0.47, "RPBE": -0.49}}, {"step": "2/3 NiSi2(s) → 1/3 Ni2Si(s) + Si*", "times": "3/4", "reaction_energy_eV": {"rev-vdW-DF2": 0.22, "r²SCAN+rVV10": 0.38, "optB88-vdW": 0.13, "RPBE": 0.14}}]}, {"dose": "SiH4", "sum": "3/2 Ni* + SiH4(g) → 1/2 Ni3Si2(s) + 2 H2(g)", "steps": [{"step": "SiH4(g) → SiH4*", "rev-vdW-DF2": [-0.21, 0.0, 5.2, 5.1, 5.1], "r²SCAN+rVV10": [-0.2, 0.0, 5.2, 5.1, 5.1], "optB88-vdW": [-0.26, 0.0, 5.2, 5.1, 5.1], "RPBE": [0.09, 0.09, 3.0, 3.4, 3.7]}, {"step": "SiH4* → SiH3* + H*", "rev-vdW-DF2": [-0.73, 0.81, 3.7, 5.1, 6.1], "r²SCAN+rVV10": [-0.96, 0.76, 4.3, 5.5, 6.5], "optB88-vdW": [-0.71, 0.89, 2.9, 4.5, 5.5], "RPBE": [-0.6, 0.96, 2.2, 3.8, 5.0], "bonds_at_the_saddle": "Si–H 1.74 Å", "log10_prefactor": 12.3}, {"step": "SiH3* → SiH2* + H*", "rev-vdW-DF2": [0.04, 0.74, 4.7, 6.0, 6.9], "r²SCAN+rVV10": [-0.04, 0.82, 3.8, 5.2, 6.3], "optB88-vdW": [0.12, 0.84, 3.6, 5.1, 6.1], "RPBE": [0.11, 0.83, 3.7, 5.1, 6.2], "bonds_at_the_saddle": "Si–H 1.59 Å", "log10_prefactor": 12.5}, {"step": "SiH2* → SiH* + H*", "rev-vdW-DF2": [-0.1, 0.39, 9.5, 10.1, 10.5], "r²SCAN+rVV10": [-0.14, 0.42, 9.1, 9.8, 10.3], "optB88-vdW": [-0.12, 0.42, 9.2, 9.9, 10.3], "RPBE": [-0.13, 0.37, 9.7, 10.3, 10.7], "bonds_at_the_saddle": "Si–H 1.98 Å", "log10_prefactor": 13.5}, {"step": "SiH* → Si* + H*", "note": "Its lowest proposed path only rose, with no saddle, so the barrier is a lower bound for that path.", "rev-vdW-DF2": [-0.28, 0.14, 11.8, 12.0, 12.2], "r²SCAN+rVV10": [-0.3, 0.19, 11.3, 11.6, 11.8], "optB88-vdW": [-0.32, 0.14, 11.8, 12.0, 12.2], "RPBE": [-0.33, 0.14, 11.8, 12.0, 12.1], "log10_prefactor": 13.2}, {"step": "2 H* → H2*", "times": "2", "rev-vdW-DF2": [0.52, 1.32, 0.0, 2.3, 3.9], "r²SCAN+rVV10": [0.79, 1.58, -2.8, 0.0, 1.9], "optB88-vdW": [0.54, 1.36, -0.5, 1.9, 3.5], "RPBE": [0.45, 1.36, -0.5, 1.9, 3.5], "bonds_at_the_saddle": "H–H 1.08 Å", "log10_prefactor": 13.9}, {"step": "H2* → H2(g)", "times": "2", "rev-vdW-DF2": [0.05, 0.05, 11.3, 11.2, 11.1], "r²SCAN+rVV10": [0.04, 0.04, 11.4, 11.3, 11.2], "optB88-vdW": [0.06, 0.06, 11.1, 11.1, 11.0], "RPBE": [-0.02, 0.0, 12.0, 11.8, 11.6], "log10_prefactor": 11.6}, {"step": "Ni* → Ni(s)", "times": "3/2", "values": "as above"}, {"step": "1/2 Ni(s) + Si* → 1/2 NiSi2(s)", "times": "3", "values": "as above"}, {"step": "3/4 NiSi2(s) → 1/4 Ni3Si2(s) + Si*", "times": "2", "reaction_energy_eV": {"rev-vdW-DF2": 0.2, "r²SCAN+rVV10": 0.36, "optB88-vdW": 0.12, "RPBE": 0.12}}]}]}, "competing_reactions": {"fastest_steps_of_each_reactant_and_ligand": {"Ni(CO)4*": [{"step": "Ni(CO)4* → Ni(CO)4(g)", "rev-vdW-DF2": [0.37, 0.37, 12.7, 13.1, 13.1], "r²SCAN+rVV10": [0.43, 0.43, 12.1, 12.7, 13.1], "optB88-vdW": [0.5, 0.5, 11.4, 12.1, 12.6], "RPBE": [-0.2, 0.0, 13.0, 13.1, 13.1], "log10_prefactor": 16.4}, {"step": "Ni(CO)4* → Ni(CO)3* + CO*", "values": "as above"}], "SiH4*": [{"step": "SiH4* → SiH4(g)", "rev-vdW-DF2": [0.21, 0.21, 12.0, 12.1, 12.2], "r²SCAN+rVV10": [0.2, 0.2, 12.0, 12.2, 12.3], "optB88-vdW": [0.26, 0.26, 11.4, 11.7, 11.9], "RPBE": [-0.09, 0.0, 13.0, 13.1, 13.1], "log10_prefactor": 14.0}, {"step": "SiH4* → SiH3* + H*", "values": "as above"}], "CO*": [{"step": "CO* → CO(g)", "values": "as above"}, {"step": "CO* → C* + O*", "rev-vdW-DF2": [0.62, 1.52, -4.0, -1.3, 0.7], "r²SCAN+rVV10": [0.91, 1.75, -6.4, -3.2, -1.0], "optB88-vdW": [0.46, 1.42, -3.0, -0.4, 1.4], "RPBE": [0.69, 1.74, -6.3, -3.1, -0.9], "bonds_at_the_saddle": "C–O 2.42 Å", "log10_prefactor": 12.1}]}, "the_precursor_alone": {"about": "One dose and purge of the precursor on the clean face at 400 °C, in rev-vdW-DF2's simulation.", "gases_given_off_less_taken_up_per_nm2": {"CO(g)": 8.9, "Ni(CO)4(g)": -2.2}, "left_on_each_nm2": {"Si*": 1.4}, "one_of_its_routes": "NiSi2(s) + Ni(CO)4(g) → 2 NiSi(s) + 4 CO(g)", "steps": [{"step": "Ni(CO)4(g) → Ni(CO)4*", "values": "as above"}, {"step": "Ni(CO)4* → Ni(CO)3* + CO*", "values": "as above"}, {"step": "Ni(CO)3* → Ni(CO)2* + CO*", "values": "as above"}, {"step": "Ni(CO)2* → Ni(CO)* + CO*", "values": "as above"}, {"step": "Ni(CO)* → Ni* + CO*", "values": "as above"}, {"step": "CO* → CO(g)", "times": "4", "values": "as above"}, {"step": "Ni* → Ni(s)", "values": "as above"}, {"step": "NiSi2(s) → NiSi(s) + Si*", "times": "2", "reaction_energy_eV": {"rev-vdW-DF2": 0.1, "r²SCAN+rVV10": 0.3, "optB88-vdW": -0.01, "RPBE": 0.04}}, {"step": "1/2 Ni(s) + Si* → 1/2 NiSi2(s)", "times": "2", "values": "as above"}]}, "by_thermodynamics": {"about": "Each reactant's most favourable overall reaction by itself or with the film, whatever its rate, among the calculated solids and this network's gases, by rev-vdW-DF2's free energy at 300 °C.", "Ni(CO)4": {"reaction": "7 NiSi2(s) + Ni(CO)4(g) → 8 NiSi(s) + 2 SiO2(s) + 4 SiC(s)", "electronic energy, and free energy at 200, 300 and 400 °C with each gas at 1 bar, in eV": {"rev-vdW-DF2": [-14.94, -12.99, -12.59, -12.2], "r²SCAN+rVV10": [-15.84, -13.89, -13.49, -13.09], "optB88-vdW": [-15.77, -13.82, -13.42, -13.03], "RPBE": [-11.51, -9.56, -9.16, -8.76]}, "agreement": "The functionals agree on the sign at 300 °C, where they differ by up to 4.33 eV, or 36% of its mean size."}, "SiH4": {"reaction": "SiH4(g) → Si(s) + 2 H2(g)", "electronic energy, and free energy at 200, 300 and 400 °C with each gas at 1 bar, in eV": {"rev-vdW-DF2": [-0.24, -0.74, -0.84, -0.94], "r²SCAN+rVV10": [-0.18, -0.69, -0.78, -0.88], "optB88-vdW": [-0.2, -0.7, -0.8, -0.9], "RPBE": [0.0, -0.51, -0.6, -0.7]}, "agreement": "The functionals agree on the sign at 300 °C, where they differ by up to 0.24 eV, or 32% of its mean size."}}, "decomposition_in_the_gas": {"method": "Single points in Gaussian bases in our DFT code, on PBE0-D3(BJ) structures, for the single steps that a search with the learned potential OrbMol-v2 found likeliest. Saddles have transition-state theory's rates, and bonds that break without one a ceiling, from rejoining at every collision. The rates are for 10 Pa of the vapour in 100 Pa of N2, and are forward ones alone, so less is lost where the products rejoin. Surfaces, chains and routes of several steps aren't counted, and can be far faster. Against 5 measured rates of silanes' and aluminium alkyls' eliminations at high pressure, the rates were off by a mean factor of 18.1 in ωB97M-V, 19.8 in PBE0-D3(BJ) and 86.0 in r²SCAN-D4. As free-energy barriers, in ωB97M-V, 8 differences between them of over 0.2 eV (0.68 on average) were 29% off, and 100% had the right sign. So ωB97M-V missed our pass mark (tenfold, with differences under 50% off and 85% right in sign). No transition metal's rate was checked, nor the slowing at low pressure. These rates aren't in the simulation.", "Ni(CO)4": {"fastest_at_400_°C": "Ni(CO)4 → Ni(CO)3 + CO", "doubts": ["Some of these results are doubtful; see the notes after them."], "log10 of a ceiling on the calculated channels' forward rate per second at 200, 300 and 400 °C": {"ωB97M-V": [4.4, 5.4, 6.0], "PBE0-D3(BJ)": [3.4, 4.7, 5.5], "r²SCAN-D4": [1.8, 3.6, 4.7], "ωB97M(2)": [0.3, 2.5, 3.9], "CCSD(T)": [2.6, 4.2, 5.1]}, "notes_on_the_results": {"doubts": ["ωB97M-V's energy of Ni(CO)4 → Ni(CO)3 + CO is 29 kJ/mol below CCSD(T)'s 131 (both electronic), so the main value is unsure."]}}, "SiH4": {"fastest_at_400_°C": "SiH4 → SiH2 + H2", "doubts": ["This molecule is one of the check's. At 837 °C and high pressure, ωB97M-V's rate for single molecules is 7.4 times too slow."], "log10 of the calculated channels' forward rate per second at 200, 300 and 400 °C": {"ωB97M-V": [-13.9, -9.4, -6.3], "PBE0-D3(BJ)": [-14.8, -10.2, -6.9], "r²SCAN-D4": [-15.2, -10.5, -7.2], "ωB97M(2)": [-14.9, -10.2, -7.0], "CCSD(T)": [-14.4, -9.8, -6.7]}}}}, "simulated_growth": {"about": "Simulated every 25 °C. Growth is the metal's atoms a nm² in the last cycle, and counts from 0.15. It's unlimited, as in chemical vapour deposition, if it's over 30 or if a dose of the precursor by itself still deposits over a quarter as much after 200 to 1,900 s of it, on the shared steps, which lack any traps or routes that this cycle's add. That deposit may then still be changing, by tenfold or more. What one reactant deposits otherwise is named at about that share, and etching is a net loss of the metal. Such rates assume an endless supply of gas. Self-limited growth needn't be saturated, since the cycle may clear the residues that stop a reactant by itself. A window is where growth is self-limited, the metal's share of the deposit is within 9 at.% of the film's, the precursor doesn't go on depositing with its residues, and no foreign solid is named. One is named only if it's favoured at the end of every dose (in unlimited growth, of the precursor's), among the elements and the incomplete set of compounds, nearly all binary, that were calculated. The face also has to hold over one atom a nm² of each of its foreign elements, even if only in whole ligands, so a solid may be favoured within a window too. Of several, the one that gains most for each of its atoms is named, though another may be more stable. All four functionals put every checked deposition from a halide, a carbonyl or RuO4 too far uphill, by about half of its enthalpy's mean size, so a lack of growth, or etching, may be false even where they agree.", "doubt": "Any metal from the precursor by itself grows at this compound face's rates, though it would soon cover the face, so such growth may be false. The precursor's carbon has no sink in the model's main runs, so any that stays shuts the face, and limits the growth by assumption. A lack of deposition by the precursor alone, or a window's upper end, is therefore no sign that it's stable. In the other limit, if its carbon can also become graphite with no barrier, which may be too easy, the precursor alone first goes on depositing at 275 °C in rev-vdW-DF2. Only bare C atoms and chains become graphite, so any other fragments can jam the face, and delay that by over 100 K. Near or below the simulated amounts of Ni*, DFT's layers rebuild the face or react, so their saturation is unsure, and a real face may go on reacting. Whether rev-vdW-DF2 has a window rests on which adsorbates are assumed to crowd each other.", "rev-vdW-DF2": {"outcomes": {"50 °C": "no growth of NiSi2", "75 to 150 °C": "no growth of NiSi2, with solid SiO2 favoured", "175 °C": "no growth of NiSi2", "200 to 275 °C": "self-limited growth, off the film's composition", "300 to 350 °C": "unlimited growth, off the film's composition", "375 to 650 °C": "unlimited growth"}, "°C": [100, 150, 200, 250, 300, 350, 400], "Ni in a cycle": [0, 0.073, 0.35, 0.99, 1.5, 1.8, 2.2], "Si in a cycle": [0, 0.02, 0.12, 0.53, 1.5, 2.2, 4.4], "Ni from the precursor alone, with no sink for its carbon": [0, 0, 0.03, 0.12, 0.6, 1.2, 2.0], "Ni from the precursor alone, if its residues can form solids, and its carbon graphite, with no barrier": [0, 0, 0.03, 0.12, 0.6, 1.2, 2.0], "still_changing_in_the_last_cycle": "150 and 200 °C", "earlier_cycles_that_did_grow_where_the_last_doesn't,_if_ten_or_more": {"175 °C": 51}, "C left in broken ligands by its first dose": [0, 0, 0, 0, 0, 0, 0], "at_175_°C_where_the_cycles_give_no_growth": {"left_on_each_nm2": {"Ni*": 7.0, "Ni(CO)*": 1.1, "H*": 0.65}, "most_limiting_step": "SiH4* → SiH3* + H*, in the dose and purge of SiH4. Its barrier on the bare face is 0.81 eV. Made ten times faster both ways, it raises the growth a few cycles later from 0.12 to 0.85, the most of 11 tried that pile up no residue. Over the last 20 of 200 more cycles the mean growth is 0.28 with that haste, and 0.14 without."}}, "r²SCAN+rVV10": {"outcomes": {"50 to 75 °C": "no growth of NiSi2", "100 to 175 °C": "no growth of NiSi2, with solid SiO2 favoured", "200 to 225 °C": "self-limited growth, off the film's composition, with solid SiO2 favoured", "250 to 325 °C": "self-limited growth, off the film's composition", "350 °C": "unlimited growth; a dose converts or removes nearly all of the main solid within reach, so the amounts may depend on that assumed depth", "375 to 650 °C": "unlimited growth"}, "°C": [100, 150, 200, 250, 300, 350, 400], "Ni in a cycle": [0, 0, 0.21, 1.7, 3.5, 6.5, 8.1], "Si in a cycle": [0, 0.0086, 0.19, 0.84, 3.4, 10, 16], "Ni from the precursor alone, with no sink for its carbon": [0, 0, 0.018, 0.082, 0.62, 2.0, 4.6], "Ni from the precursor alone, if its residues can form solids, and its carbon graphite, with no barrier": [0, 0, 0.018, 0.082, 0.62, 2.0, 4.6], "C left in broken ligands by its first dose": [0, 0, 0, 0, 0, 0, 0], "at_175_°C_where_the_cycles_give_no_growth": {"left_on_each_nm2": {"H*": 7.8, "Ni(CO)*": 5.3}, "most_limiting_step": "Ni(CO)* → Ni* + CO*, in the dose and purge of SiH4. Its barrier on the bare face is 1.49 eV. Made ten times faster both ways, it raises the growth a few cycles later from 0.04 to 0.28, the most of 9 tried that pile up no residue. Over the last 20 of 200 more cycles the mean growth is 0.12 with that haste, and 0.041 without. It makes a bare adatom, which real growth may not need."}}, "optB88-vdW": {"outcomes": {"50 to 100 °C": "no growth of NiSi2", "125 °C": "no growth of NiSi2, with solid SiO2 favoured", "150 to 175 °C": "no growth of NiSi2", "200 to 475 °C": "unlimited growth, off the film's composition", "500 to 650 °C": "unlimited growth"}, "°C": [100, 150, 200, 250, 300, 350, 400], "Ni in a cycle": [0, 0.061, 0.19, 0.94, 2.8, 5.0, 5.8], "Si in a cycle": [0, 0.0095, 0.069, 0.31, 1.1, 3.2, 5.8], "Ni from the precursor alone, with no sink for its carbon": [0, 0.0057, 0.063, 0.55, 1.7, 3.8, 5.4], "Ni from the precursor alone, if its residues can form solids, and its carbon graphite, with no barrier": [0, 0.0057, 0.063, 0.55, 1.7, 3.8, 5.4], "still_changing_in_the_last_cycle": "125 to 150 °C", "earlier_cycles_that_did_grow_where_the_last_doesn't,_if_ten_or_more": {"150 °C": 43, "175 °C": 32}, "C left in broken ligands by its first dose": [0, 0, 0, 0, 0, 0, 0], "at_175_°C_where_the_cycles_give_no_growth": {"left_on_each_nm2": {"Ni*": 16, "Ni(CO)*": 3.9, "H*": 0.85}, "most_limiting_step": "SiH4* → SiH3* + H*, in the dose and purge of SiH4. Its barrier on the bare face is 0.89 eV. Made ten times faster both ways, it raises the growth a few cycles later from 0.076 to 0.55, the most of 17 tried that pile up no residue. Over the last 20 of 200 more cycles the mean growth is 0.55 with that haste, and 0.076 without."}}, "RPBE": {"outcomes": {"50 to 650 °C": "no growth of NiSi2"}, "°C": [100, 150, 200, 250, 300, 350, 400], "Ni in a cycle": [0, 0, 0, 0, 0, 0, 0], "Si in a cycle": [0, 0, 0, 0, 0, 0, 0], "Ni from the precursor alone, with no sink for its carbon": [0, 0, 0, 0, 0, 0, 0], "Ni from the precursor alone, if its residues can form solids, and its carbon graphite, with no barrier": [0, 0, 0, 0, 0, 0, 0], "still_changing_in_the_last_cycle": "525 and 650 °C", "C left in broken ligands by its first dose": [0, 0, 0, 0, 0, 0, 0], "at_400_°C_where_the_cycles_give_no_growth": {"left_on_each_nm2": {"Si*": 1.5}, "most_limiting_step": "SiH4* → SiH3* + H*, in the dose and purge of SiH4. Its barrier on the bare face is 0.96 eV. Made ten times faster both ways, it raises the growth a few cycles later from 5.1e-07 to 5.5e-06, the most of 5 tried that pile up no residue. Over the last 20 of 200 more cycles the mean growth is 8.9e-06 with that haste, and 6.5e-07 without."}}, "rev-vdW-DF2, if every adsorbate crowds every other": {"50 to 75 °C": "no growth of NiSi2", "100 to 150 °C": "no growth of NiSi2, with solid SiO2 favoured", "175 to 200 °C": "no growth of NiSi2", "225 to 275 °C": "self-limited growth, off the film's composition", "300 °C": "self-limited growth", "325 to 650 °C": "no growth of NiSi2"}}, "one_simulated_cycle": {"about": "Cycle 100 of rev-vdW-DF2's simulation at 250 °C, on each nm². Only the largest amounts are given.", "doses": [{"dose": "Ni(CO)4", "gases_given_off_less_taken_up": {"CO(g)": 4.0, "Ni(CO)4(g)": -0.99, "H2(g)": 0.018}, "left_after_its_purge": {"Ni*": 0.38}, "change_in_solids": {"Ni2Si(s)": 0.74, "NiSi(s)": -0.32, "Ni3Si2(s)": -0.25}}, {"dose": "SiH4", "gases_given_off_less_taken_up": {"H2(g)": 1.0, "SiH4(g)": -0.53}, "left_after_its_purge": {"H*": 0.07}, "change_in_solids": {"NiSi(s)": 0.35, "Ni2Si(s)": -0.3, "Ni3Si2(s)": 0.27}}]}, "simulated_window_up_to_400_°C": {"rev-vdW-DF2": "none", "r²SCAN+rVV10": "none", "optB88-vdW": "none", "RPBE": "none", "agreement": "No functional has one.", "rev-vdW-DF2, if every adsorbate crowds every other": "300 °C", "self-limited growth, without the window's other conditions": {"rev-vdW-DF2": "200 to 275 °C", "r²SCAN+rVV10": "200 to 325 °C", "optB88-vdW": "none", "RPBE": "none"}}}